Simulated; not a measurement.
{"formula": "SrSb2S4", "space_group": "Cc", "property": "effective masses", "method": {"name": "r²SCAN+rVV10 without spin–orbit coupling or phonons, as the bare bands' conductivity masses, averaged over each edge's carriers at 300 K", "program": "The DFT code and BoltzTraP2 26.3.1", "known_error": "In our tests against HSE06 with spin–orbit coupling, r²SCAN's mean masses were 8% off for the electrons of 12 semiconductors and 13% off for the holes of nine, which were mostly too light."}, "notes": ["A carrier's mass is the harmonic mean over directions.", "The distance to the next band is the least at one k-point, among the states within 0.1 eV of the edge.", "Spin–orbit coupling on its heavy atoms can change the masses markedly.", "Coordinates of k are in the reciprocal axes of the conventional cell.", "The remaining notes are on the crystal's structure and ground state.", "The gap in r²SCAN+rVV10 is typically 20 to 30% too narrow, by our tests."], "values": {"electron_mass_mₑ": 0.86, "electron_masses_by_direction_mₑ": {"along b": 0.62, "at 4° from [10−1]": 0.94, "at 4° from [101]": 1.2}, "electron_density_of_states_mass_mₑ": 2.2, "effective_density_of_conduction_states_at_300_K_per_cm3": 8.4e+19, "conduction_bottom_at": "near k = (0.25, 0.42, −0.36)", "distance_to_the_next_conduction_band_eV": 0.3, "hole_mass_mₑ": 1.1, "hole_masses_by_direction_mₑ": {"at 17° from a": 0.76, "along b": 1.2, "at 17° from the normal to the ab plane": 1.7}, "hole_density_of_states_mass_mₑ": 2.2, "effective_density_of_valence_states_at_300_K_per_cm3": 8e+19, "valence_top_at": "zone-boundary point k = (0.5, 0.5, −0.5)", "distance_to_the_next_valence_band_eV": 0.09}, "structure": {"cell": {"a": 8.847, "b": 12.286, "c": 7.876, "beta": 123.42}, "sites": [["Sr", "4a", 0, 0.1253, 0], ["Sb", "4a", 0.0154, 0.4885, 0.2365], ["Sb", "4a", 0.3263, 0.2528, 0.8477], ["S", "4a", 0.1117, 0.2628, 0.3647], ["S", "4a", 0.2446, 0.0547, 0.7671], ["S", "4a", 0.2733, 0.4795, 0.087], ["S", "4a", 0.4119, 0.1942, 0.2023]], "relaxed_in": "r²SCAN+rVV10", "starting_structure": "a calculated one from the Alexandria database"}, "ground_state": {"method": "r²SCAN+rVV10", "program": "dft", "energy_above_hull_meV_per_atom": 69, "magnetic_order": "none"}, "notes_on_the_results": {"notes": ["The remaining notes are on the crystal's structure and ground state.", "The crystal lies 69 meV per atom above another structure of this formula, one built by analogy with a form of BaSb₂S₄, in space group P2_1/c."]}, "run_times": {"this_property": ["r²SCAN+rVV10 single point with band energies, 5 runs (14 atoms, 3×3×3 k-mesh): from 18 s (bands at 54 k-points) to 72 s (bands at 320 k-points) on 16 vCPUs (Intel Xeon), summing to 3.4 min.", "r²SCAN+rVV10 single point with band energies (14 atoms, 3×3×3 k-mesh, bands at 1 k-point): 22 s on 4 vCPUs (Intel Xeon).", "BoltzTraP2, band interpolation and Boltzmann transport (14 atoms, 4 bands, 552 irreducible k-points): 5 s on 4 vCPUs (AMD EPYC).", "Together these used 56 vCPU-minutes."]}}